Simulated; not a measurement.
{"formula": "ZrCoAu", "space_group": "Cmcm", "property": "orbital make-up of the electronic states", "method": {"name": "r²SCAN, with Löwdin's projections of the states", "program": "our DFT code", "known_error": "In our tests on 61 crystals, our DFT code and VASP agreed within 0.05 eV on a centre and 1 point on a share nine times in ten, but another choice of orbitals often changes a share by 10 to 60% of itself, and typically moves a centre by 0.1 eV, or by 0.3 for an early metal's d and 0.7 for a metal's p."}, "notes": ["Our DFT code projects the states on free atoms' orbitals, made orthogonal by Löwdin's method, and our own script averages over energy, so counts and shares are approximate.", "A shell's centre is the mean energy of the middle 80% of its filled states, over all its element's atoms, and its marks are the means around their 10% and 90% points. Its count includes its share of the bonds, so a formally empty shell has one too.", "Energies are from the Fermi level, and states are counted down to −12 eV, or −17 for Zr 4d. A shell may have gaps between its marks, so its centre is a mean and needn't be a level. Weight in a distant band can pull a mark far out, and the centre too.", "Densities of states are of both spins, and are converged to about 5%, except beside narrow peaks and in dips. Those at the Fermi level are averaged over about 0.1 eV, so beside a steep edge they take in its tail.", "The rest of the states lies in shells that aren't named, such as most elements' outer s, or in no orbital, as between the atoms. Most metals' empty p shells aren't projected on, so their neighbours' counts and shares take in part of that weight.", "These states are calculated without spin–orbit coupling, which would split Au 5d.", "The remaining notes are on the crystal's structure and ground state.", "r²SCAN puts the magnetic metals Cr, Fe and Co too low in energy beside many of their compounds, so one that has been made can seem unstable, most of all where that element is among its competing phases.", "r²SCAN can give a metal moments that are too large, or that the real one lacks, and can choose the wrong order."], "caution": "The crystal's structure or ground state is in some doubt; see the notes after the results.", "structure": {"cell": {"a": 3.387, "b": 16.419, "c": 3.622}, "sites": [["Zr", "4c", 0, 0.1069, 0.25], ["Co", "4c", 0, 0.4578, 0.25], ["Au", "4c", 0, 0.2956, 0.25]], "relaxed_in": "r²SCAN", "starting_structure": "a calculated one from the Alexandria database"}, "values": {"filled_shells": {"Zr 4d": {"electrons_per_atom": 3.1, "centre_eV": -2.57, "lower_mark_eV": -5.6, "upper_mark_eV": -0.5}, "Co 3d": {"electrons_per_atom": 7.8, "centre_eV": -2.28, "lower_mark_eV": -3.9, "upper_mark_eV": -0.8}, "Au 5d": {"electrons_per_atom": 9.6, "centre_eV": -4.96, "lower_mark_eV": -6.3, "upper_mark_eV": -3.2}}, "states_at_the_fermi_level_per_eV_per_atom": 0.43, "mean_states_per_eV_per_atom_in_ranges_from_the_fermi_level": {"−1.5 to 0 eV": 0.78, "−0.3 to 0 eV": 0.51, "0 to 0.3 eV": 0.38, "0 to 1.5 eV": 0.67}, "shares_at_the_fermi_level_percent": {"Zr 4d": 38, "Co 3d": 30, "Au 5d": 3, "the rest": 28}, "states_at_the_fermi_level_per_eV_per_atom_of_its_element": {"Zr 4d": 0.5, "Co 3d": 0.39, "Au 5d": 0.042}}, "ground_state": {"method": "r²SCAN", "program": "our DFT code", "energy_above_hull_meV_per_atom": 51, "magnetic_order": "antiferromagnetic", "kind_of_order_is_decided_in_this_method": false}, "notes_on_the_results": {"notes": ["Within 1.5 eV of the Fermi level the density of states, per eV and atom and averaged over about 0.1 eV, is highest (1.25) at the lower end of that range. Within 1.5 eV of the Fermi level it is lowest (0.36) at +0.20 eV.", "The remaining notes are on the crystal's structure and ground state.", "The magnetic order is undecided, since the lowest states are too close to rank with confidence."]}, "run_times": {"this_property": ["Our DFT code, r²SCAN single point with density of states (12 atoms, 330 k-points, 1,368-point k-mesh for the density of states, spin-polarised): 2.4 min on 16 vCPUs (Intel Xeon)."]}}